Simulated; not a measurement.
{"formula": "Ni31Si12", "space_group": "P321", "property": "the elastic constants, and the bulk, shear and Young's moduli", "method": {"name": "small strains, starting from the crystal as relaxed in OFR2", "program": "VASP 6.6.1", "run_in": "OFR2", "as_run": ["VASP strained the relaxed crystal, in OFR2."], "in_general": "The cell is strained slightly along each independent direction, its atoms are relaxed, and the elastic constants are read from the stresses, in the ground state's own method and magnetic order. The moduli are Hill's means for a dense polycrystal at 0 K. They say how a perfect crystal gives at first, and nothing of when it yields or breaks. Our DFT code, VASP or ABINIT gives the forces and stresses, and our own scripts fit the constants to them. Outside our DFT code they also relax the atoms, and they correct VASP's stress for its cutoff."}, "notes": ["VASP strained the relaxed crystal, in OFR2."], "values": {"bulk_modulus_in_GPa": null, "shear_modulus_in_GPa": null, "Young's_modulus_in_GPa": null}, "structure": {"cell": {"a": 6.593, "c": 12.139}, "sites": [["Ni", "1a", 0, 0, 0], ["Ni", "2c", 0, 0, 0.4027], ["Ni", "2d", "1/3", "2/3", 0.0674], ["Ni", "2d", "1/3", "2/3", 0.5733], ["Ni", "6g", 0.0323, 0.3578, 0.1952], ["Ni", "6g", 0.036, 0.7021, 0.6978], ["Ni", "6g", 0.0592, 0.6926, 0.9035], ["Ni", "6g", 0.0781, 0.4116, 0.4047], ["Si", "2c", 0, 0, 0.2067], ["Si", "2d", "1/3", "2/3", 0.2736], ["Si", "2d", "1/3", "2/3", 0.7752], ["Si", "3e", 0.3513, 0, 0], ["Si", "3f", 0.6817, 0, 0.5]], "relaxed_in": "OFR2", "starting_structure": "a measured one from the Crystallography Open Database"}, "notes_on_the_results": {"notes": ["Stiffness: no result. A strained cell's calculation didn't finish."]}, "run_times": {"this_calculation": ["The learned potential PET-OMat, finite-difference Hessian to precondition DFT's relaxation, 2 runs (43 atoms): 30 s each on 4 vCPUs (AMD EPYC).", "VASP, OFR2 relaxation in a fixed cell for the elastic constants, unfinished (43 atoms, 405 k-points): 5.0 h on 32 vCPUs (AMD EPYC).", "Together these used 160 vCPU-hours."]}}